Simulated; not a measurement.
{"formula": "NaZrO(PO4)", "space_group": "C2/c", "property": "spin–orbit splittings at the band edges", "method": {"name": "r²SCAN with spin–orbit coupling", "program": "dft", "known_error": "In our tests on 11 semiconductors with no atom heavier than tellurium, r²SCAN's split-off energies were typically 5% under the measured ones (in Carrier and Wei, arXiv:cond-mat/0403409), while its gaps are usually too narrow, and its spin splittings have had only one test against measurement (Sakano et al., arXiv:1205.3005)."}, "notes": ["The bands, and so the gap, were made self-consistent with spin–orbit coupling, with no atom moved.", "The crystal has an inversion, which with time reversal keeps every level twofold, so no band's spins are split.", "Coordinates of k are in the reciprocal axes of the conventional cell.", "The remaining notes are on the crystal's structure and ground state.", "The gap in r²SCAN is typically 20 to 30% too narrow, by our tests."], "values": {"r²SCAN_gap_without_the_coupling_eV": 4.68, "r²SCAN_gap_with_the_coupling_eV": 4.67, "valence_top_at": "near k = (0.17, 1, 0)", "conduction_bottom_at": "Γ", "valence_spin_splitting_meV": 0, "valence_spin_splitting_coefficient_α_eV_Å": 0, "conduction_spin_splitting_meV": 0, "conduction_spin_splitting_coefficient_α_eV_Å": 0}, "structure": {"cell": {"a": 6.943, "b": 8.746, "c": 7.46, "beta": 115.16}, "sites": [["Na", "4e", 0, 0.3318, 0.25], ["Zr", "4a", 0, 0, 0], ["P", "4e", 0, 0.6748, 0.25], ["O", "4e", 0, 0.0805, 0.25], ["O", "8f", 0.0876, 0.2239, 0.632], ["O", "8f", 0.1747, 0.4314, 0.8936]], "relaxed_in": "r²SCAN", "starting_structure": "a calculated one from the Alexandria database"}, "ground_state": {"method": "r²SCAN", "program": "dft", "energy_above_hull_meV_per_atom": 17, "magnetic_order": "none"}, "notes_on_the_results": {"notes": ["Without the coupling, neither edge is a threefold level that lies clear of the other bands, so no split-off energy is given."]}, "run_times": {"this_property": ["r²SCAN+SOC single point with band energies (16 atoms, 48 k-points, with a search for the band edges over many further k-points): 10 s on 16 vCPUs (Intel Xeon)."]}}